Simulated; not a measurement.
{"formula": "LiFePtO4", "space_group": "Imma", "property": "magnetic ordering temperature, exchange couplings and magnons", "method": {"name": "r²SCAN+U (U = 2.5 eV on Fe) fit to collinear orders' energies, with a classical Monte Carlo", "program": "The DFT code and UppASD 6.0.2", "known_error": "On oxides and fluorides with a U it was mostly too low, and came within a quarter of the measured ordering temperature for 7 of 9 in our first test but only 1 of 11 in a second, where it gave 0.1 to 2 times the measured one, and it was far too high for a ferromagnetic iodide."}, "notes": ["The couplings are from the energies of collinear orders, with the relaxed crystal held. 15 runs were made, in cells of up to 28 atoms. The k-meshes have 32 to 64 points.", "The magnons are from linear spin-wave theory without anisotropy.", "The Curie–Weiss temperature is much rougher than an ordering temperature, and can have the wrong sign where couplings compete.", "A coupling's neighbours are the number of such pairs that an atom of its first site has, on average.", "With the same couplings, quantum spins S would have mean-field and Curie–Weiss temperatures (S + 1)/S times as large as these classical ones.", "With a U the couplings and magnons may still be too strong. Classical spins order too low, which can hide that in the temperature.", "The values leave out spin–orbit coupling.", "The remaining notes are on the crystal's structure and ground state.", "In our tests on oxides, the gap in r²SCAN with a U missed measured ones by 0.5 eV on average, and was about as often too wide as too narrow.", "r²SCAN+U can choose the wrong magnetic order, or give one to a crystal that really has none."], "values": {"neel_temperature_K": 36, "mean_field_temperature_K": 90, "curie_weiss_temperature_K": 55, "model_keeps_the_order": true, "magnon_bandwidth_meV": 20, "fastest_magnon_speed_km_per_s": 1.4, "slowest_magnon_speed_km_per_s": 0.5, "mean_spins_with_what_they_induce_μB": {"Fe": 5.0}, "chief_couplings": [{"pair": "Fe–Fe", "distance_Å": 2.97, "neighbours": 2, "spins": "parallel", "J_meV": 11.6}, {"pair": "Fe–Fe", "distance_Å": 5.24, "neighbours": 4, "spins": "opposed", "J_meV": 0.03}, {"pair": "Fe–Fe", "distance_Å": 5.93, "neighbours": 2, "spins": "parallel", "J_meV": -1.9}, {"pair": "Fe–Fe", "distance_Å": 6.02, "neighbours": 4, "spins": "opposed", "J_meV": -0.8}, {"pair": "Fe–Fe", "distance_Å": 6.02, "neighbours": 4, "spins": "opposed", "J_meV": -0.3}, {"pair": "Fe–Fe", "distance_Å": 6.12, "neighbours": 2, "spins": "parallel", "J_meV": -0.25}, {"pair": "Fe–Fe", "distance_Å": 6.8, "neighbours": 4, "spins": "parallel", "J_meV": -0.05}]}, "structure": {"cell": {"a": 5.934, "b": 6.121, "c": 8.507}, "sites": [["Li", "4e", 0, 0.25, 0.6399], ["Fe", "4c", 0.25, 0.25, 0.25], ["Pt", "4a", 0, 0, 0], ["O", "8h", 0, 0.0257, 0.2381], ["O", "8i", 0.2242, 0.25, 0.0083]], "relaxed_in": "r²SCAN+U (U = 2.5 eV on Fe)", "starting_structure": "a calculated one, made by putting other elements into a structure from the Materials Project or the Crystallography Open Database and relaxing it with the learned potential PET-OMat"}, "ground_state": {"method": "r²SCAN+U", "program": "dft", "energy_above_hull_meV_per_atom": 0, "magnetic_order": "antiferromagnetic"}, "notes_on_the_results": {"notes": ["They are fitted to E = −Σ J e·e over pairs of unit vectors, so a positive J favours parallel spins. There are 7 couplings, out to 6.8 Å, which take in those of longer bonds. The fit misses the energies by 0.02 meV per spin, where those energies span 28 meV per spin.", "All of one atom's couplings add up to: Fe +23.3 meV. In such a sum each counts as positive where it favours this order. In the model, parallel spins lie 4.5 meV per spin above this order, with the structure held.", "In the model this order is stable against every small turn, so no spiral, canting or other order lies lower."]}, "run_times": {"this_property": ["r²SCAN+U single point, 5 runs (spin-polarised): from 16 s (14 atoms, 4×4×4 k-mesh) to 34 s (28 atoms, 36 k-points) on 4 vCPUs (Intel Xeon), summing to 2.2 min.", "r²SCAN+U single point, 10 runs (28 atoms, 32 k-points, spin-polarised): 8 to 19 s each on 16 vCPUs (Intel Xeon), summing to 2.2 min.", "UppASD, classical Heisenberg Monte Carlo temperature scan with the model's ground state and spin waves (4 spins and 44 couplings per cell, supercells of some thousands of spins): 12 s on 16 vCPUs (Intel Xeon).", "Together these used 47 vCPU-minutes."]}}